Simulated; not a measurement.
{"formula": "Sc3PtSi3", "space_group": "C2/m", "property": "relaxed structure and formation energy", "method": {"name": "r²SCAN", "program": "dft", "known_error": "On alloys and other crystals with few anions or none in our tests, it missed measured formation enthalpies by 0.05 eV per atom and volumes by 1.5% on average. Its competing phases and elements may have used any of our builds. Put on one zero, their energies agreed within 0.13 meV per atom in nine of ten, but about one magnetic run in fifty ended in another state."}, "notes": ["A learned potential took the relaxation's first steps, and DFT finished it. No distortion of lower symmetry was looked for, except any that an order of spins or orbitals brings, so the crystal may be unstable against one.", "The values with spin–orbit coupling rest on a further run, with no atom moved. All the others leave it out.", "The hull is built from a list of measured and predicted phases of these elements, in the same method. Most of those were relaxed by a learned potential and then loosely by DFT, which in a few left the potential's cell as it was.", "In our tests the cohesive energies of 22 transition metals missed by 0.4 eV per atom on average, and a compound carries its elements' errors in proportion.", "The states at the Fermi level are averaged over about 0.1 eV.", "A label such as Sc1 counts that element's sites, in the structure's order.", "The formation energy is relative to hcp Sc (ferromagnetic in r²SCAN, unlike the real metal; the moments lower that metal by about 40 meV per Sc atom), fcc Pt and diamond Si."], "structure": {"cell": {"a": 9.923, "b": 4.056, "c": 12.957, "beta": 109.66}, "sites": [["Sc", "4i", 0.0236, 0, 0.3743], ["Sc", "4i", 0.1034, 0, 0.9241], ["Sc", "4i", 0.2381, 0, 0.2235], ["Pt", "4i", 0.2569, 0, 0.6077], ["Si", "4i", 0.3735, 0, 0.4573], ["Si", "4i", 0.3849, 0, 0.9259], ["Si", "4i", 0.4732, 0, 0.7718]], "relaxed_in": "r²SCAN", "before_relaxation": {"source": "a calculated one from the Alexandria database", "space_group": "C2/m", "cell": {"a": 9.954, "b": 4.064, "c": 12.952, "beta": 109.58}, "sites": [["Sc", "4i", 0.0221, 0, 0.3735], ["Sc", "4i", 0.1036, 0, 0.924], ["Sc", "4i", 0.2374, 0, 0.223], ["Pt", "4i", 0.2581, 0, 0.6074], ["Si", "4i", 0.3742, 0, 0.4567], ["Si", "4i", 0.3846, 0, 0.9263], ["Si", "4i", 0.4748, 0, 0.7724]]}}, "values": {"formation_energy_eV_per_atom": -1.03, "energy_above_hull_meV_per_atom": 27, "cohesive_energy_eV_per_atom": 5.57, "band_gap_eV": 0.0, "states_at_fermi_level_per_eV_per_atom": 0.41, "unenhanced_sommerfeld_coefficient_mJ_per_K2_per_mol_of_atoms": 0.96, "density_g_per_cm3": 5.6, "volume_Å3_per_atom": 17.54, "magnetic_order": "none", "formation_energy_with_spin_orbit_eV_per_atom": -1.026, "band_gap_with_spin_orbit_eV": 0.0, "states_at_fermi_level_with_spin_orbit_per_eV_per_atom": 0.41, "dimensions_of_bonding": 3, "is_polar": false, "nearest_neighbours_Å": {"Si–Si": 2.38, "Pt–Si": 2.4, "Sc–Si": 2.78}, "neighbours": {"Sc1": "7 Si at 2.78 to 3.27 Å, 4 Pt (1 at 2.87, 2 at 2.93 and 1 at 3.13 Å) and 5 Sc at 3.34 to 3.64 Å", "Sc2": "7 Si at 2.78 to 2.97 Å and 8 Sc at 3.28 to 3.65 Å", "Sc3": "6 Si at 2.79 to 2.93 Å, 2 Pt at 2.97 Å and 7 Sc at 3.28 to 3.65 Å", "Pt": "4 Si (2 at 2.40, 1 at 2.46 and 1 at 2.58 Å) and 6 Sc at 2.87 to 3.13 Å", "Si1": "1 Si at 2.38 Å, 3 Pt (2 at 2.40 and 1 at 2.58 Å) and 5 Sc (1 at 2.87, 2 at 2.90 and 2 at 2.93 Å)", "Si2": "2 Si at 2.44 Å (98° apart) and 7 Sc (2 at 2.78, 3 at 2.79 and 2 at 2.97 Å)", "Si3": "1 Si at 2.44 Å, 1 Pt at 2.46 Å (Si–Si–Pt 105°) and 7 Sc at 2.78 to 2.93 Å"}, "shortest_distances_of_other_pairs_Å": {"Pt–Pt": 3.42}, "lowest_mixture_of_other_formulas": [{"formula": "Sc2PtSi2", "space_group": "P4/mbm", "share_of_atoms": 0.714, "formation_energy_eV_per_atom": -1.12, "structure_is_from": "OQMD"}, {"formula": "ScSi", "space_group": "Cmcm", "share_of_atoms": 0.286, "formation_energy_eV_per_atom": -0.87, "structure_is_from": "the Materials Project"}], "energy_above_that_mixture_meV_per_atom": 19}, "notes_on_the_results": {"notes": ["The crystal lies 27 meV per atom above another structure of this formula, one from the Materials Project in space group Pnma. That structure has a formation energy of −1.056 eV per atom and 17.2 Å³ per atom, and is listed with 28 atoms in its primitive cell. On its own mesh of k-points, that structure's gap is zero in r²SCAN. The Materials Project or the COD lists a sample in that space group.", "The relaxed crystal is itself among the listed phases, one built by analogy with a form of Sc₃NiSi₃.", "No lower state came from starting with parallel spins."]}, "run_times": {"relaxation_and_ground_state": ["The learned potential PET-MAD, first guess at the structure, which DFT may not use (14 atoms): 16 s on 4 vCPUs (Intel Xeon).", "r²SCAN single point, 2 runs (14 atoms): 15 s (36 k-points, spin-polarised) and 15 s (144 k-points, light settings) on 4 vCPUs (Intel Xeon).", "r²SCAN single point, 3 runs (14 atoms): from 9 s (400 k-points) to 11 s (144 k-points, spin-polarised, light settings) on 16 vCPUs (AMD EPYC), summing to 30 s.", "r²SCAN relaxation (14 atoms, 144 k-points, 7 steps): 14 s on 16 vCPUs (AMD EPYC).", "r²SCAN single point with band energies (14 atoms, 200 k-points, bands at 252 k-points): 17 s on 16 vCPUs (AMD EPYC).", "r²SCAN single point with density of states (14 atoms, 98 k-points, 784-point k-mesh for the density of states): 11 s on 16 vCPUs (AMD EPYC).", "r²SCAN+SOC single point with density of states (14 atoms, 98 k-points, 784-point k-mesh for the density of states): 45 s on 16 vCPUs (AMD EPYC).", "Together these used 34 vCPU-minutes."]}}